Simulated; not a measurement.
{"formula": "Pu2Br2Cl3", "space_group": "C2/m", "property": "electric field gradients and quadrupole couplings", "method": {"name": "r²SCAN+U (U = 1 eV on Pu)", "program": "dft", "known_error": "In our tests on 74 crystals, none a known magnet or with a U, 83 quadrupole couplings lay typically 10% from the measured ones, but small ones can be far off, and in four salts with nearly degenerate d orbitals Fe's Mössbauer splittings were mostly 1.6 to 3 times too large."}, "notes": ["The gradients are for atoms at rest. Vzz is the tensor's principal value of largest size. A coupling is the size of eQVzz/h, for the isotope's tabulated quadrupole moment Q (Stone, IAEA, INDC(NDS)-0833, 2021). A site's number counts its element's sites in the structure's order.", "Spin–orbit coupling is left out, which can move the gradients at and beside Pu. In our tests it moved some heavy elements' by next to nothing, and Bi's in Bi₂Se₃ by over half.", "The remaining notes are on the crystal's structure and ground state.", "In our tests, r²SCAN+U put plutonium's dihalides, Pu₂Cl₅ and Pu₂Br₅ 40 to 110 meV per atom below mixtures of the metal and the trihalide. That is doubtful, since a study of the phase diagram of Pu and PuCl₃ found no lower chloride (Los Alamos report LADC-5728).", "The ground state's moments on plutonium are the spins alone, without the orbital moments that spin–orbit coupling brings. The real moments on plutonium, and their order, may be quite different, and in many such metals they vanish.", "r²SCAN+U can choose the wrong magnetic order, or give one to a crystal that really has none."], "caution": "Some of these results are doubtful; see the notes after them.", "structure": {"cell": {"a": 11.996, "b": 4.186, "c": 8.081, "beta": 110.75}, "sites": [["Pu", "4i", 0.3307, 0, 0.7814], ["Br", "4i", 0.3439, 0, 0.1852], ["Cl", "2a", 0, 0, 0], ["Cl", "4i", 0.132, 0, 0.4377]], "relaxed_in": "r²SCAN+U (U = 1 eV on Pu)", "starting_structure": "a calculated one from the Alexandria database"}, "values": {"sites": {"Pu": {"Vzz_1e21_V_per_m2": null}, "Br": {"Vzz_1e21_V_per_m2": 7.67, "asymmetry": 0.65, "isotope": "79Br", "quadrupole_coupling_size_MHz": 57.2, "highest_NQR_line_MHz": 30.6}, "Cl1": {"Vzz_1e21_V_per_m2": -10.2, "asymmetry": 0.18, "isotope": "35Cl", "quadrupole_coupling_size_MHz": 20.2, "highest_NQR_line_MHz": 10.2}, "Cl2": {"Vzz_1e21_V_per_m2": -3.84, "asymmetry": 0.35, "isotope": "35Cl", "quadrupole_coupling_size_MHz": 7.59, "highest_NQR_line_MHz": 3.87}}}, "ground_state": {"method": "r²SCAN+U", "program": "dft", "energy_above_hull_meV_per_atom": 14, "magnetic_order": "ferromagnetic", "kind_of_order_is_decided_in_this_method": false}, "notes_on_the_results": {"notes": ["In 10²¹ V/m², Vzz comes out as −20.6 (asymmetry 0.39) at Pu. That isn't given as a value, since the f shell may be partly filled, and this calculation can't be relied on for which of its orbitals are filled.", "By Löwdin's projections, Cl1's p orbital along the axis of Vzz holds 1.89 electrons, and the two across it 1.75 each on average; Cl2's p orbital along the axis of Vzz holds 1.84 electrons, and the two across it 1.77 each on average. These counts move charge from anions to cations, so they compare only between sites with like neighbours, and to about 0.03 electron. In our tests an imbalance of under 0.2 electron followed the gradient poorly.", "At Br, a coarser mesh of k-points may change the gradient by up to a quarter, or by 0.04 × 10²¹ V/m² where it is small.", "The gradients are those of the magnetic state, whose order, uneven filling of the orbitals or slight distortion can give a site a gradient or an asymmetry that the structure's symmetry forbids. Where it makes a site's atoms differ, the largest is given. Vzz runs from −20.6 to −19.2 at Pu and from +7.36 to +7.67 at Br. An NQR line leaves out the hyperfine field of that order, which would split it.", "The remaining notes are on the crystal's structure and ground state.", "The magnetic order is undecided, since the lowest states are too close to rank with confidence.", "A distortion to a lower symmetry shifts atoms by up to 0.02 Å, which is averaged out in the structure that is given.", "The electrons with a U may settle in several states, and this is the lowest that a search found in this cell.", "The crystal comes out as a metal with its U, which suits insulators: a U favours moments, and an order of charges or orbitals that would open a gap can be missed.", "Spin–orbit coupling takes the ground state's density of states at the Fermi level from 0.88 to 0.70 per eV per atom. So large a change may come from a sharp peak, and is then unreliable."]}, "run_times": {"this_property": ["r²SCAN+U single point with electric field gradients, 2 runs (28 atoms, spin-polarised): 9.2 min (84 k-points) and 31 min (144 k-points) on 16 vCPUs (Intel Xeon).", "r²SCAN+U single point (28 atoms, 120 k-points, spin-polarised): 32 min on 16 vCPUs (Intel Xeon).", "Together these used 19 vCPU-hours."]}}